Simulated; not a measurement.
{"formula": "TlCuThSe3", "space_group": "Cmcm", "property": "point defect", "of": {"defect": "N on Se's site", "site": ["Se", "8f", 0, 0.367, 0.5664]}, "method": {"name": "DD-RSH-CAM supercell at one k-point, with the atoms held where r²SCAN+rVV10 left them after a search in PBEsol, and corrected for its size", "program": "VASP 6.6.1, with our DFT code for the band gap and the permittivities, our DFT code for the step to the valence-band top, and pydefect 0.10.1 for the correction", "known_error": "Four deep acceptors' levels were 0.4 to 1.2 eV deeper than measured. Any check of this hybrid's levels against measurement, here or in the notes, used r²SCAN's step from the supercell's highest filled level to the valence-band top. None was repeated with the hybrid's own step, which is used here. That step is calculated in our DFT code, and is taken to be the same in VASP."}, "notes": ["Charges from +1 to −1 were calculated, in a supercell of 48 atoms whose images lie 9.5 Å apart. There, at one mean-value k-point, away from Γ, VASP relaxed eleven defect structures with PBEsol, and then, with r²SCAN+rVV10, the best at each charge that the defect held. A relaxation stops, often at its first step in the second functional, once it is predicted to gain under 4 meV more in the first or 8 meV in the second, and that gain is counted. One that runs out of steps may have up to 50 meV left. The size correction (after Kumagai and Oba) uses a static permittivity of 15 to 21 by axis. Of two sites it is on the one that is lowest at a charge of −1, by 0.47 eV in PBEsol. Its other charges were started only there, and on another site its levels may differ.", "Only the nearest neighbours are listed, so longer bonds may be left out.", "The remaining notes are on the crystal's structure and ground state.", "r²SCAN+rVV10 puts Cu's and Ag's filled d levels too high, so such a compound's gap is typically 0.6 to 1.1 eV too narrow, and can close."], "caution": "Some of these results are doubtful; see the notes after them.", "structure": {"cell": {"a": 4.173, "b": 14.232, "c": 10.887}, "sites": [["Tl", "4c", 0, 0.2518, 0.25], ["Cu", "4c", 0, 0.5343, 0.25], ["Th", "4a", 0, 0, 0], ["Se", "4c", 0, 0.9328, 0.25], ["Se", "8f", 0, 0.367, 0.5664]], "relaxed_in": "r²SCAN+rVV10", "starting_structure": "a measured one from the Crystallography Open Database"}, "values": {"host_band_gap_eV": 2.34, "stable_charges": [0, -1], "further_charges_may_be_stable": true, "transition_levels": [{"charges": "0/-1", "above_valence_band_eV": 0.93, "below_conduction_band_eV": 1.41}]}, "ground_state": {"method": "r²SCAN+rVV10", "program": "our DFT code", "energy_above_hull_meV_per_atom": 0, "magnetic_order": "none"}, "notes_on_the_results": {"notes": ["VASP then ran DD-RSH-CAM on three of the defect's structures and on the perfect cell, with the atoms held. Those are the states that were stable in r²SCAN or might become so, and the hybrid hasn't tested any other charge. The valence-band top is the perfect cell's highest level, moved by DD-RSH-CAM's own step from its k-point to the true top, and the gap of 2.3 eV is DD-RSH-CAM's by our DFT code. These values leave out spin–orbit coupling, which narrows the ground state's gap by 0.02 eV. The step from the perfect cell's highest filled level to the valence-band top is 0.12 eV, by two DD-RSH-CAM runs in our DFT code on r²SCAN+rVV10's structures: the perfect supercell at its one k-point, and the crystal's own cell on a k-mesh. Having only one k-point shifts that level, usually downwards through the exact exchange, and counting the step from it cancels that error. DD-RSH-CAM's share of exact exchange falls from 100% at short range to 13% at long range, which is the inverse of the crystal's electronic permittivity, and is half way between at 0.4 Å. Where a band edge is made of f levels, DD-RSH-CAM's gap can be far too wide. In our tests of CeO₂ and ThO₂, whose f shells are empty, it is 5.0 and 7.3 eV, where HSE06 gives 3.6 and 6.1. In our tests DD-RSH-CAM gives Cu₂O its measured gap, but makes those of CuCl, CuBr and CuI 0.5 to 0.8 eV too wide.", "As the Fermi level rises through the gap, the defect's charge goes from 0 to −1. (0/−1) lies 0.93 eV above the valence-band top and 1.41 eV below the conduction-band bottom. No positive state was found to be stable in the gap (but no starting structure put a second hole into the first one's distortion).", "Counting from the valence-band top, the study from r²SCAN+rVV10's energies, in HSE06's gap of 2.3 eV, has (0/−1) at 0.42 eV. That puts (0/−1) 1.84 eV below HSE06's conduction-band bottom. That study's energy at a charge of 0 isn't plain r²SCAN's, whose self-interaction tends to spread a carrier. The trapped hole's energy is taken from its orbital, as calculated in the same structure without that carrier.", "At a charge of −1, it has 1 Cu at 2.00 Å and 2 Th at 2.17 Å, where Se had 1 Cu at 2.44 Å and 2 Th at 2.91 Å, and lies 0.9 Å off the site. At a charge of 0, with one unpaired electron and 86% of the atoms' spin on one Cu, it has 1 Cu at 1.93 Å and 2 Th at 2.21 Å, where Se had 1 Cu at 2.44 Å and 2 Th at 2.91 Å, and lies 1.0 Å off the site.", "With self-interaction taken out, the study in r²SCAN traps a hole 0.42 eV from the valence-band top, at a charge of 0. Methods can differ by half an eV or more on such a carrier, even on one structure.", "Much of the conduction-band bottom lies on Th, whose 5f levels r²SCAN+rVV10 misplaces, so the defect's levels are less sure than usual."]}, "run_times": {"this_property": ["Our DFT code, r²SCAN DFPT permittivity and Born charges with their ground state (12 atoms, 81 k-points, further k-points of its own for the field's response): 39 s on 16 vCPUs (AMD EPYC).", "Our DFT code, RPA@r²SCAN dielectric matrix at one q-point with its ground state (12 atoms, 3 k-points, 1,349 empty bands, 150 eV screening cutoff): 39 s on 16 vCPUs (Intel Xeon).", "Our DFT code, DD-RSH-CAM single point (12 atoms, 48 k-points): 2.1 min on 16 vCPUs (AMD EPYC).", "Our DFT code, DD-RSH-CAM's screened stand-in single point with band energies (12 atoms, 48 k-points, bands at 2 k-points): 4.9 min on 16 vCPUs (Intel Xeon).", "Our DFT code, r²SCAN single point, 2 runs (12 atoms): 15 s (48 k-points) and 26 s (144 k-points) on 4 vCPUs (AMD EPYC).", "Our DFT code, r²SCAN single point with band energies (12 atoms, 48 k-points, bands at 52 k-points): 11 s on 16 vCPUs (AMD EPYC).", "Our DFT code, r²SCAN single point with band energies (12 atoms, 48 k-points, bands at 16 k-points): 23 s on 4 vCPUs (AMD EPYC).", "Our DFT code, HSE06 single point with band energies (12 atoms, 48 k-points, bands at 2 k-points): 3.6 min on 16 vCPUs (Intel Xeon).", "Our DFT code, r²SCAN single point with band energies (12 atoms, 81 k-points, bands at 4 k-points): 17 s on 4 vCPUs (Intel Xeon).", "Our DFT code, r²SCAN DFPT Γ-point phonons, permittivity and Born charges with their ground state (12 atoms, 81 k-points, further k-points of its own for the field's response): 50 s on 16 vCPUs (AMD EPYC).", "pydefect, finite-size charge corrections, 14 runs: 1 to 3 s each on 4 vCPUs, summing to 27 s.", "Our DFT code, DD-RSH-CAM single point of the perfect supercell for the step to the valence-band top (48 atoms, 1 k-point): 78 s on 16 vCPUs (Intel Xeon).", "Our DFT code, DD-RSH-CAM single point with band edges for the step to the valence-band top (12 atoms, 72 k-points): 1.7 min on 16 vCPUs (Intel Xeon).", "Its runs, timed or not, include those on the perfect crystal, and the semilocal search for the defect's structures."]}}